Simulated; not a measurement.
{"formula": "SrAgGa3", "space_group": "I-4m2", "property": "electric field gradients and quadrupole couplings", "method": {"name": "r²SCAN", "program": "dft", "known_error": "In our tests on 74 crystals, 83 quadrupole couplings of various elements lay typically 10% from the measured ones, and within 25% four times in five, though small ones can be far off."}, "caution": "Some of these results are doubtful; see the notes after them.", "values": {"sites": null}, "structure": {"cell": {"a": 4.406, "c": 10.886}, "sites": [["Sr", "2a", 0, 0, 0], ["Ag", "2c", 0, 0.5, 0.25], ["Ga", "2d", 0, 0.5, 0.75], ["Ga", "4e", 0, 0, 0.3835]], "relaxed_in": "r²SCAN", "starting_structure": "a guess, made by putting other elements into another crystal's structure, and relaxing or resizing it with learned potentials"}, "ground_state": {"method": "r²SCAN", "program": "dft", "energy_above_hull_meV_per_atom": 0, "magnetic_order": "none"}, "notes_on_the_results": {"notes": ["The gradients are for atoms at rest. Vzz is the tensor's principal value of largest size, in 10²¹ V/m², and η its asymmetry. C_Q is the size of eQVzz/h, for ⁶⁹Ga, which has spin 3/2 and Q = +171 mb (Stone, IAEA, INDC(NDS)-0833, 2021). A site's number counts its element's sites in the structure's order. None is given as a value, since a gradient at Ga didn't settle.", "At Ga1, Vzz = −3.26 along c and η = 0, so ⁶⁹Ga has C_Q = 13.5 MHz and its NQR line at 6.74 MHz.", "The gradient at Ga2 didn't settle, since its Vzz of about −0.21 changes by 0.15 on a coarser mesh of k-points.", "By Löwdin's projections, Ga1's p orbital along the axis of Vzz holds 0.76 electrons, and the two across it 0.72 each on average. These counts move charge from anions to cations, so they compare only between sites with like neighbours, and to about 0.03 electron. In our tests an imbalance of under 0.2 electron followed the gradient poorly.", "Vzz at other sites: Sr +1.92, Ag −3.40.", "At another element's site that isn't called unsure, a coarser mesh of k-points may change the gradient by up to a quarter, or by 0.04 × 10²¹ V/m² where it is small."]}, "run_times": {"this_property": ["r²SCAN single point with electric field gradients, 2 runs (5 atoms): 22 s (1,728 k-points) and 52 s (4,000 k-points) on 4 vCPUs (AMD EPYC).", "r²SCAN single point (5 atoms, 864 k-points): 21 s on 4 vCPUs (AMD EPYC).", "Together these used 6.3 vCPU-minutes."]}}